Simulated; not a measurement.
{"formula": "Sr2Re6S11", "space_group": "R-3c", "property": "band gap", "method": {"name": "HSE06, without phonons or spin–orbit coupling, but for the values that name the coupling", "program": "dft", "known_error": "In our tests on 150 semiconductors to which it gave 1 to 4 eV, HSE06 missed the measured gap by 0.3 eV on average, and was up to about 1 eV too narrow in ionic ones."}, "notes": ["HSE06's band edges were sought on its k-mesh, at points where the ground state's bands lie at or near their edges, and where its own levels pointed to a narrower gap. So a place that symmetry doesn't fix is usually taken from those bands, and is only rough.", "The change that spin–orbit coupling makes to the gap is from HSE06 made self-consistent with it.", "HSE06's band edges weren't searched for again with the coupling, so its gap with that may really be narrower.", "In our tests on 16 gaps under 4 eV, HSE06 with the coupling was 0.2 eV narrower than measured on average, and it can be 1 eV narrower in an ionic crystal.", "Coordinates of k are in the reciprocal axes of the conventional cell."], "caution": "The crystal's structure or ground state is in some doubt; see the notes after the results.", "values": {"band_gap_eV": 2.12, "gap_type": "indirect", "valence_top_at": "Γ", "conduction_bottom_at": "near k = (0.46, 0, 0.2)", "least_direct_gap_eV": 2.23, "least_direct_gap_at": "near k = (0.06, 0.11, 0.11)", "band_gap_with_spin_orbit_eV": 1.99, "least_direct_gap_with_spin_orbit_eV": 2.04}, "structure": {"cell": {"a": 9.14, "c": 31.611}, "sites": [["Sr", "12c", 0, 0, 0.1896], ["Re", "36f", 0.0269, 0.176, 0.4659], ["S", "12c", 0, 0, 0.0925], ["S", "18e", 0.7435, 0, 0.25], ["S", "36f", 0.0062, 0.3896, 0.1969]], "relaxed_in": "r²SCAN", "starting_structure": "a calculated one from the Materials Project"}, "ground_state": {"method": "r²SCAN", "program": "dft", "energy_above_hull_meV_per_atom": 0, "band_gap_eV": 1.62, "band_gap_with_spin_orbit_eV": 1.51, "magnetic_order": "none"}, "notes_on_the_results": {"notes": ["The remaining notes are on the crystal's structure and ground state.", "The ground state's band edges weren't searched for again with spin–orbit coupling, so its gap with that may be too wide."]}, "run_times": {"this_property": ["HSE06 single point with band energies (38 atoms, 16 k-points, bands at 4 k-points): 62 s on 32 vCPUs (AMD EPYC).", "HSE06 single point with band energies (38 atoms, 2×2×2 k-mesh, bands at 2 k-points): 32 s on 16 vCPUs (AMD EPYC).", "HSE06+SOC single point with band energies (38 atoms, 2×2×2 k-mesh, bands at 2 k-points): 4.7 min on 32 vCPUs (Intel Xeon).", "Together these used 3.2 vCPU-hours."]}}